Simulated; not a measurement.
{"formula": "C14H12Co3N2O12", "space_group": "P-1", "property": "orbital make-up of the electronic states", "method": {"name": "r²SCAN+rVV10, with Löwdin's projections of the states", "program": "our DFT code", "known_error": "In our tests on 61 crystals, our DFT code and VASP agreed within 0.05 eV on a centre and 1 point on a share nine times in ten, but another choice of orbitals often changes a share by 10 to 60% of itself, and typically moves a centre by 0.1 eV, or by 0.3 for an early metal's d and 0.7 for a metal's p."}, "notes": ["Our DFT code projects the states on free atoms' orbitals, made orthogonal by Löwdin's method, and our own script averages over energy, so counts and shares are approximate.", "A shell's centre is the mean energy of the middle 80% of its filled states, over all its element's atoms, and its marks are the means around their 10% and 90% points. Its count includes its share of the bonds, so a formally empty shell has one too.", "What a shell has below the lowest energy that is counted, as in the 2s bands of N, O and F, is left out, so its count can be short.", "Energies are from the valence-band top, and states are counted down to −12 eV. A shell may have gaps between its marks, so its centre is a mean and needn't be a level. Weight in a distant band can pull a mark far out, and the centre too.", "The shares of the highest filled and the lowest empty state are means over any states that are degenerate with them. Those within 0.3 eV can differ, since a flatter band nearby can outweigh that state.", "The rest of the states lies in shells that aren't named, such as most elements' outer s, or in no orbital, as between the atoms. Most metals' empty p shells aren't projected on, so their neighbours' counts and shares take in part of that weight.", "The remaining notes are on the crystal's structure and ground state.", "Without a U, the gap in r²SCAN+rVV10 of a compound with moments on an open d shell can be several times too narrow.", "r²SCAN+rVV10 can choose the wrong magnetic order, or give one to a crystal that really has none."], "caution": "The crystal's structure or ground state is in some doubt; see the notes after the results.", "structure": {"cell": {"a": 6.525, "b": 6.689, "c": 9.831, "alpha": 76.8, "beta": 72.05, "gamma": 77.14}, "sites": [["N", "2i", 0.2012, 0.6897, 0.643], ["H", "2i", 0.045, 0.3135, 0.4457], ["H", "2i", 0.2456, 0.6763, 0.9573], ["H", "2i", 0.2584, 0.1523, 0.1644], ["H", "2i", 0.3324, 0.3125, 0.0313], ["H", "2i", 0.2983, 0.2017, 0.5399], ["H", "2i", 0.4695, 0.6985, 0.7104], ["Co", "1a", 0, 0, 0], ["Co", "2i", 0.0381, 0.5267, 0.8409], ["C", "2i", 0.1199, 0.7169, 0.5293], ["C", "2i", 0.1382, 0.781, 0.2665], ["C", "2i", 0.2389, 0.7694, 0.3862], ["C", "2i", 0.3903, 0.1839, 0.7904], ["C", "2i", 0.4064, 0.7221, 0.6171], ["C", "2i", 0.4543, 0.7982, 0.3593], ["C", "2i", 0.4648, 0.2219, 0.5221], ["O", "2i", 0.0179, 0.649, 0.2857], ["O", "2i", 0.0893, 0.6873, 0.9762], ["O", "2i", 0.1782, 0.9232, 0.1569], ["O", "2i", 0.2791, 0.2989, 0.138], ["O", "2i", 0.2952, 0.0299, 0.8393], ["O", "2i", 0.3587, 0.342, 0.8497]], "relaxed_in": "r²SCAN+rVV10", "starting_structure": "a measured one from the Crystallography Open Database"}, "values": {"filled_shells": {"N 2p": {"electrons_per_atom": 3.3, "centre_eV": -5.45, "lower_mark_eV": -8.8, "upper_mark_eV": -2.7}, "H 1s": {"electrons_per_atom": 0.5, "centre_eV": -7.45, "lower_mark_eV": -10.0, "upper_mark_eV": -4.7}, "Co 3d": {"electrons_per_atom": 7.2, "centre_eV": -1.89, "lower_mark_eV": -5.1, "upper_mark_eV": -0.1}, "C 2p": {"electrons_per_atom": 2.3, "centre_eV": -6.33, "lower_mark_eV": -9.8, "upper_mark_eV": -2.7}, "O 2p": {"electrons_per_atom": 4.8, "centre_eV": -5.04, "lower_mark_eV": -8.6, "upper_mark_eV": -2.2}}, "shares_within_0.3_eV_of_the_valence_band_top_percent": {"Co 3d": 90, "O 2p": 6, "C 2p": 2, "the rest": 1}, "shares_within_0.3_eV_of_the_conduction_band_bottom_percent": {"Co 3d": 71, "C 2p": 17, "O 2p": 6, "N 2p": 4, "the rest": 2}, "shares_of_the_highest_filled_state_percent": {"Co 3d": 86, "O 2p": 10, "C 2p": 2, "N 2p": 1, "the rest": 1}, "shares_of_the_lowest_empty_state_percent": {"Co 3d": 63, "C 2p": 24, "O 2p": 5, "N 2p": 5, "the rest": 3}, "other_spins_edge_below_the_valence_band_top_eV": 0.07, "other_spins_edge_above_the_conduction_band_bottom_eV": 0.32, "top_and_bottom_have_opposite_spins": true}, "ground_state": {"method": "r²SCAN+rVV10", "program": "our DFT code", "energy_above_hull_meV_per_atom": 161, "magnetic_order": "ferrimagnetic", "kind_of_order_is_decided_in_this_method": false}, "notes_on_the_results": {"notes": ["The remaining notes are on the crystal's structure and ground state.", "The magnetic order is undecided, since the lowest states are too close to rank with confidence."]}, "run_times": {"this_property": ["Our DFT code, r²SCAN+rVV10 single point with density of states (43 atoms, 48 k-points, 486-point k-mesh for the density of states, spin-polarised): 3.8 min on 16 vCPUs (AMD EPYC)."]}}